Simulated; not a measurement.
{"material": "amorphous SiO₂/largely crystalline HfO₂ with an oxide layer of 50% Mg and 50% Nb", "family": "dipole layers between amorphous silica and largely crystalline hafnia", "design": {"dopant": "Nb", "codopant": "Mg", "share": 50}, "added_cations_1e14_per_cm2": {"Mg": 3.63, "Nb": 3.63}, "method": "Learned potentials made this structure. NEP89 quenched the two films, and PET-MAD relaxed them, and then, with every mass set to 25 u, melted the middle of the stack at 5000 K, held it at 3200 K for 4.5 ps, cooled it to 1400 K in 9 ps and then to 100 K, and relaxed it. r²SCAN at 500 eV (PAW, Γ point, dipole correction) then relaxed it for up to 12 steps, towards 0.12 eV/Å. Atoms tagged 0 stayed where the potentials put them, and those tagged 2 moved as one body. The undoped stacks' and crystalline oxides' values were calculated beforehand in the DFT code, with the same PAW files. A threshold shift is the vacuum step of a blank, which is the same stack with a layer of HfO₂, less this stack's.", "check_against_measurements": "This method missed its check: for six elements, differences between mean shifts were 0.32 V off, where 0.25 was allowed and predicting no change gives 0.44. That supports a large change's direction, and not its size. The other quantities are unchecked. No measured shift was compared for Nb.", "limits": "There is no silicon channel, gate metal or fixed charge, and the layer was put at the interface by hand. The potentials have no explicit long-range electrostatics. PET-MAD's energies favour large dipoles more than r²SCAN's do, so it probably exaggerates differences between layers. The slab's free faces can set its gap. The melt's height is fixed by an assumed volume for each oxide, which the added thickness mostly repeats.", "note": "This is one small glass. Its step scatters from glass to glass by 0.6 to 1.2 V, depending on the layer, so only the mean of many is a prediction. A state's shares are as the DFT code divides it among the atoms, and another division would give other shares.", "zero_of_the_shifts": "The blank only adds HfO₂ to HfO₂, which should shift nothing, yet its vacuum step lies 0.26 ± 0.05 V from that of the stack with no layer, for an unknown cause. So the zero of these shifts is unsure by about that much, and those from the blank were mostly more negative than the measured ones. This layer's mean shift is negative from the blank and positive from the stack with no layer, so the calculation doesn't show which way it moves a threshold.", "threshold_shift_of_all_cells_V": {"mean": -0.062, "standard_error": 0.082, "cells": 128, "mean_from_the_stack_with_no_layer": 0.203}, "r2SCAN": {"vacuum_step_hafnia_less_silica_eV": -3.588, "slab_gap_eV": 2.023, "highest_filled_state_shares": {"O": 0.94, "Si": 0.04, "Hf": 0.0, "Mg": 0.01, "Nb": 0.0}, "lowest_empty_state_shares": {"O": 0.33, "Si": 0.0, "Hf": 0.06, "Mg": 0.01, "Nb": 0.6}, "threshold_shift_V": 2.199, "largest_force_left_eV_per_angstrom": 0.095, "dopants": {"Mg": {"effective_coordination_number": 3.53, "oxygen_bond_angstrom": 1.973, "share_of_its_oxygens_on_Si": 0.45, "share_of_its_oxygens_on_Hf": 0.27}, "Nb": {"effective_coordination_number": 3.95, "oxygen_bond_angstrom": 1.854, "share_of_its_oxygens_on_Si": 0.2, "share_of_its_oxygens_on_Hf": 0.53}}, "Si_O_Si_bridges": 44, "oxygens_on_one_Si": 8, "O_O_bonds": 0}, "structure_from_the_learned_potentials": {"cell_angstrom": [10.5, 10.5, 29.0], "elements": "O O O Si O O Si Si O O O O O O Si O O Si Si O O O Si O O Si Si Si Si O O O Si Si O O O O O O O O O Si O Si O O O O O O Si Si Si O Si O Si O Si O O Si O Si Si O O O O O O O Hf O O O Hf O O O Hf O O O O Hf Hf Hf O Hf Hf Hf O Hf Hf O Hf O Hf Hf O O O Hf Hf O O O O O Hf O O O Hf O O O Hf Hf O Hf O Hf Hf O O O O O O O O O Hf O O O O O O O O O Mg Mg Mg O O O Mg O Nb O O Nb O O O O O Nb Nb O", "tags": "0010101110110011100001100000111101010111100011001100110001111111000011002121222112111212221121211121112122122111121222122221211111122211222212121111111111111111111111", "positions_angstrom": [[1.993, 1.491, 8.893], [4.124, 2.274, 7.496], [2.261, 8.902, 12.33], [9.264, 4.665, 5.972], [8.626, 8.7, 9.82], [5.684, 2.677, 5.464], [4.727, 9.87, 9.561], [4.176, 2.113, 11.035], [8.199, 0.727, 10.421], [8.797, 4.752, 7.526], [6.828, 6.847, 10.817], [0.636, 5.768, 9.672], [2.145, 7.383, 7.956], [10.11, 0.345, 8.648], [5.985, 6.07, 9.587], [10.324, 9.657, 11.888], [3.669, 3.185, 9.855], [0.971, 0.713, 7.885], [4.201, 2.12, 5.89], [4.209, 0.537, 5.528], [8.827, 8.846, 5.981], [2.911, 2.094, 12.077], [8.703, 10.29, 9.272], [0.707, 1.694, 6.603], [6.186, 9.282, 5.961], [2.077, 8.446, 6.723], [9.853, 7.606, 6.291], [4.667, 9.713, 6.349], [2.014, 2.088, 13.362], [3.953, 6.908, 12.297], [7.983, 3.078, 12.225], [6.621, 4.664, 9.117], [0.854, 7.152, 8.92], [9.263, 3.203, 11.27], [7.365, 2.613, 7.595], [5.571, 1.978, 11.831], [4.688, 10.034, 7.937], [3.869, 8.722, 10.345], [0.416, 6.993, 12.071], [1.007, 8.36, 9.989], [4.889, 9.181, 12.954], [10.065, 7.369, 7.917], [2.804, 2.816, 5.317], [7.881, 3.848, 8.513], [4.21, 0.74, 10.173], [7.11, 8.152, 9.815], [1.689, 9.894, 7.328], [1.978, 3.761, 7.594], [10.098, 4.533, 11.703], [6.396, 7.303, 8.552], [3.549, 8.567, 6.048], [7.71, 10.076, 7.984], [3.781, 8.468, 11.957], [0.721, 5.587, 11.291], [2.926, 2.761, 8.463], [8.186, 3.61, 5.298], [1.425, 3.113, 6.209], [6.202, 9.463, 10.115], [10.212, 0.629, 12.545], [8.902, 0.623, 13.493], [3.816, 5.523, 11.449], [10.266, 1.928, 11.558], [1.071, 0.784, 13.468], [0.876, 8.483, 11.591], [9.304, 6.249, 5.555], [7.235, 2.443, 5.973], [7.643, 9.903, 6.374], [7.726, 0.898, 5.682], [8.851, 3.377, 9.711], [6.057, 3.253, 14.628], [0.268, 4.088, 5.638], [0.856, 7.983, 5.74], [8.288, 4.899, 23.649], [6.336, 7.067, 18.662], [1.744, 3.146, 23.273], [1.569, 1.447, 19.777], [8.286, 1.4, 23.645], [0.272, 10.147, 21.888], [9.658, 8.396, 22.174], [4.12, 1.337, 20.07], [4.89, 1.525, 16.478], [0.27, 3.148, 21.886], [4.963, 8.476, 18.065], [9.018, 8.381, 19.764], [9.387, 4.914, 20.021], [2.995, 10.154, 21.69], [4.036, 8.4, 20.002], [1.744, 10.147, 23.275], [1.744, 6.646, 23.269], [6.995, 6.647, 23.277], [1.632, 4.764, 19.504], [2.889, 3.093, 19.605], [4.41, 8.399, 22.171], [2.573, 10.108, 19.629], [3.038, 8.399, 23.641], [8.077, 10.317, 19.597], [7.976, 6.451, 19.598], [6.471, 9.857, 18.474], [6.991, 3.146, 23.274], [9.222, 10.441, 17.983], [8.13, 3.102, 19.502], [0.126, 5.061, 18.213], [0.596, 1.398, 23.701], [6.793, 5.331, 16.658], [3.039, 4.896, 23.64], [9.658, 1.397, 22.174], [0.232, 1.352, 18.204], [5.847, 8.401, 23.702], [5.52, 3.146, 21.883], [7.147, 7.383, 14.546], [6.891, 1.501, 19.851], [9.678, 3.197, 18.103], [5.405, 1.2, 18.435], [2.997, 6.649, 21.685], [6.996, 10.122, 15.09], [5.523, 6.649, 21.887], [4.406, 1.396, 22.174], [0.597, 4.9, 23.699], [4.551, 3.158, 18.413], [8.246, 10.148, 21.69], [6.994, 10.147, 23.274], [9.656, 4.898, 22.174], [8.289, 8.397, 23.647], [5.185, 5.205, 18.216], [0.598, 8.394, 23.7], [2.562, 6.746, 19.609], [10.393, 8.506, 18.034], [2.12, 2.575, 17.605], [0.93, 3.324, 13.682], [3.924, 10.218, 18.125], [6.868, 4.692, 19.434], [8.245, 6.647, 21.691], [0.273, 6.647, 21.88], [5.846, 4.897, 23.698], [4.252, 4.542, 16.414], [1.099, 6.844, 18.049], [4.409, 4.897, 22.169], [5.844, 1.397, 23.7], [2.992, 3.143, 21.686], [3.037, 1.399, 23.649], [4.102, 5.012, 20.025], [8.242, 3.151, 21.69], [3.831, 6.717, 18.034], [5.525, 10.148, 21.881], [0.718, 4.556, 16.313], [9.441, 1.412, 20.008], [8.969, 10.254, 15.33], [6.202, 3.612, 12.691], [8.202, 6.966, 16.128], [9.055, 6.397, 17.886], [7.095, 2.553, 17.563], [4.956, 8.381, 16.079], [7.34, 1.155, 12.022], [1.219, 10.058, 17.954], [3.609, 2.822, 16.367], [10.353, 1.539, 16.061], [2.869, 2.257, 14.743], [7.109, 3.638, 15.992], [4.427, 5.875, 9.946], [1.444, 8.443, 19.924], [2.24, 5.121, 11.527], [8.77, 3.914, 15.112], [4.659, 4.398, 12.123], [0.003, 3.222, 15.284], [5.959, 8.754, 14.546], [9.521, 8.488, 16.246]]}, "structure_after_r2SCAN": {"cell_angstrom": [10.5, 10.5, 29.0], "elements": "O O O Si O O Si Si O O O O O O Si O O Si Si O O O Si O O Si Si Si Si O O O Si Si O O O O O O O O O Si O Si O O O O O O Si Si Si O Si O Si O Si O O Si O Si Si O O O O O O O Hf O O O Hf O O O Hf O O O O Hf Hf Hf O Hf Hf Hf O Hf Hf O Hf O Hf Hf O O O Hf Hf O O O O O Hf O O O Hf O O O Hf Hf O Hf O Hf Hf O O O O O O O O O Hf O O O O O O O O O Mg Mg Mg O O O Mg O Nb O O Nb O O O O O Nb Nb O", "tags": "0010101110110011100001100000111101010111100011001100110001111111000011002121222112111212221121211121112122122111121222122221211111122211222212121111111111111111111111", "positions_angstrom": [[1.993, 1.491, 8.893], [4.124, 2.274, 7.496], [2.177, 8.978, 12.303], [9.264, 4.665, 5.972], [8.616, 8.707, 9.822], [5.684, 2.677, 5.464], [4.713, 9.863, 9.546], [4.113, 2.095, 11.02], [8.211, 0.728, 10.423], [8.797, 4.752, 7.526], [6.869, 6.852, 10.848], [0.69, 5.773, 9.69], [2.145, 7.383, 7.956], [10.11, 0.345, 8.648], [6.004, 6.065, 9.642], [10.245, 9.671, 11.904], [3.646, 3.193, 9.872], [0.971, 0.713, 7.885], [4.201, 2.12, 5.89], [4.209, 0.537, 5.528], [8.827, 8.846, 5.981], [2.857, 2.109, 12.088], [8.703, 10.293, 9.261], [0.707, 1.694, 6.603], [6.186, 9.282, 5.961], [2.077, 8.446, 6.723], [9.853, 7.606, 6.291], [4.667, 9.713, 6.349], [1.898, 2.156, 13.329], [3.93, 7.052, 12.35], [7.969, 3.109, 12.199], [6.636, 4.66, 9.164], [0.854, 7.152, 8.92], [9.257, 3.231, 11.247], [7.365, 2.613, 7.595], [5.515, 2.076, 11.809], [4.688, 10.034, 7.937], [3.813, 8.732, 10.308], [0.37, 7.018, 12.086], [0.96, 8.37, 9.988], [4.751, 9.413, 12.885], [10.065, 7.369, 7.917], [2.804, 2.816, 5.317], [7.881, 3.848, 8.513], [4.187, 0.715, 10.199], [7.106, 8.153, 9.83], [1.689, 9.894, 7.328], [1.978, 3.761, 7.594], [10.086, 4.563, 11.678], [6.369, 7.297, 8.592], [3.549, 8.567, 6.048], [7.71, 10.076, 7.984], [3.697, 8.576, 11.922], [0.725, 5.617, 11.306], [2.926, 2.761, 8.463], [8.186, 3.61, 5.298], [1.425, 3.113, 6.209], [6.177, 9.454, 10.14], [10.142, 0.656, 12.516], [8.808, 0.686, 13.427], [3.823, 5.617, 11.579], [10.267, 1.961, 11.546], [0.972, 0.845, 13.487], [0.802, 8.509, 11.579], [9.304, 6.249, 5.555], [7.235, 2.443, 5.973], [7.643, 9.903, 6.374], [7.726, 0.898, 5.682], [8.866, 3.364, 9.69], [5.915, 3.362, 14.655], [0.268, 4.088, 5.638], [0.856, 7.983, 5.74], [7.96, 5.192, 23.61], [6.096, 7.348, 18.563], [1.416, 3.439, 23.234], [1.287, 1.744, 19.734], [7.958, 1.692, 23.606], [-0.055, 10.44, 21.849], [9.331, 8.689, 22.136], [3.824, 1.627, 20.048], [4.68, 1.775, 16.491], [-0.057, 3.441, 21.847], [4.702, 8.762, 18.01], [8.743, 8.665, 19.74], [9.11, 5.204, 19.986], [2.668, 10.447, 21.651], [3.754, 8.678, 19.976], [1.417, 10.44, 23.237], [1.417, 6.938, 23.23], [6.668, 6.939, 23.238], [1.353, 5.035, 19.435], [2.615, 3.38, 19.542], [4.083, 8.692, 22.133], [2.287, 10.394, 19.58], [2.711, 8.692, 23.603], [7.812, 10.605, 19.552], [7.708, 6.725, 19.539], [6.201, 10.132, 18.473], [6.664, 3.439, 23.235], [8.964, 10.727, 17.951], [7.852, 3.384, 19.458], [-0.127, 5.334, 18.124], [0.268, 1.691, 23.663], [6.571, 5.537, 16.609], [2.711, 5.189, 23.601], [9.331, 1.69, 22.135], [-0.032, 1.643, 18.15], [5.52, 8.694, 23.663], [5.193, 3.439, 21.845], [6.902, 7.67, 14.544], [6.618, 1.778, 19.861], [9.41, 3.482, 18.069], [5.146, 1.479, 18.44], [2.669, 6.941, 21.647], [6.78, 10.419, 15.036], [5.195, 6.942, 21.848], [4.078, 1.689, 22.135], [0.27, 5.193, 23.66], [4.302, 3.444, 18.395], [7.919, 10.44, 21.652], [6.666, 10.44, 23.235], [9.329, 5.19, 22.136], [7.961, 8.69, 23.608], [4.936, 5.485, 18.127], [0.27, 8.687, 23.661], [2.299, 7.015, 19.547], [10.137, 8.789, 17.999], [1.906, 2.832, 17.562], [0.821, 3.42, 13.623], [3.656, 10.499, 18.11], [6.594, 4.982, 19.392], [7.917, 6.94, 21.652], [-0.055, 6.939, 21.841], [5.519, 5.19, 23.66], [4.033, 4.804, 16.361], [0.841, 7.123, 18.003], [4.082, 5.19, 22.131], [5.517, 1.689, 23.661], [2.664, 3.436, 21.648], [2.71, 1.692, 23.611], [3.812, 5.312, 19.98], [7.915, 3.444, 21.651], [3.575, 7.002, 17.986], [5.197, 10.441, 21.842], [0.514, 4.78, 16.256], [9.16, 1.706, 19.977], [8.752, 10.441, 15.247], [6.191, 3.668, 12.678], [7.961, 7.205, 16.074], [8.802, 6.656, 17.838], [6.87, 2.801, 17.591], [4.699, 8.712, 16.048], [7.264, 1.202, 11.944], [0.951, 10.345, 17.922], [3.409, 3.07, 16.323], [10.135, 1.824, 16.017], [2.712, 2.413, 14.728], [6.964, 3.839, 15.972], [4.463, 5.867, 10.073], [1.167, 8.719, 19.874], [2.243, 5.199, 11.62], [8.588, 4.169, 15.029], [4.636, 4.566, 12.387], [-0.175, 3.464, 15.176], [5.732, 9.047, 14.518], [9.269, 8.741, 16.229]]}, "run_times": ["melt and quench of 2 cells with the learned potential PET-MAD, 64 runs (166 atoms): 3,460 to 5,289 s each on 4 vCPUs (AMD EPYC).", "r²SCAN relaxation, 128 runs (166 atoms): 103 to 1,461 s each on 16 vCPUs (AMD EPYC, Intel Xeon).", "HSE06 single point, 4 runs (166 atoms): 423 to 511 s each on 16 vCPUs (AMD EPYC)."]}